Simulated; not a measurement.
{"formula": "C18H14ClF3O2", "space_group": "P2_1", "property": "relaxed structure and formation energy", "method": {"name": "r²SCAN+rVV10", "program": "dft", "known_error": "On molecular and organic crystals with hydrogen in our tests, none with a Hubbard U, it put 14 formation energies 0.1 eV per atom below their measured enthalpies, and made volumes 5% too small, on average. Its competing phases and elements may have used any of our builds. Put on one zero, their energies agreed within 0.13 meV per atom in nine of ten, but about one magnetic run in fifty ended in another state."}, "notes": ["A learned potential took the relaxation's first steps, and DFT finished it. No distortion of lower symmetry was looked for, except any that an order of spins or orbitals brings, so the crystal may be unstable against one.", "The hull is built from a list of measured and predicted phases of these elements, in the same method. Most of those were relaxed by a learned potential and then loosely by DFT, which in a few left the potential's cell as it was.", "The formation energy leaves out zero-point energy, which matters with so much hydrogen.", "The cohesive energy is relative to free atoms, and not to free molecules.", "An organic compound can lie far above the hull and still keep, since its bonds change only over high barriers.", "The groups are judged by their atoms' distances, and leave out bonds to metals.", "A label such as C1 counts that element's sites, in the structure's order.", "The formation energy is relative to graphite, H₂ molecules, O₂ molecules, Cl₂ molecules and F₂ molecules.", "Our list of phases has no other structure of this formula, so none was compared.", "In a crystal of molecules, the gap in r²SCAN+rVV10 was typically 35 to 45% narrower than by G₀W₀ in our tests."], "values": {"formation_energy_eV_per_atom": -0.304, "energy_above_hull_meV_per_atom": 232, "cohesive_energy_eV_per_atom": 5.07, "band_gap_eV": 3.77, "gap_is_direct": true, "least_direct_gap_eV": 3.77, "density_g_per_cm3": 1.54, "volume_Å3_per_atom": 10.06, "magnetic_order": "none", "covalent_groups_of_non_metals_per_formula_unit": {"C18H14ClF3O2": 1}, "dimensions_of_bonding": 0, "is_polar": true, "nearest_neighbours_Å": {"C–H": 1.08, "C–O": 1.19, "C–F": 1.34, "C–C": 1.38, "C–Cl": 1.73}, "neighbours": {"C1, C4, C6, C9, C13, C15, C16 and C18": "1 H at 1.08 to 1.09 Å and 2 C at 1.38 to 1.40 Å (C–C–C 119 to 121°)", "C2": "1 O at 1.46 Å and 3 C (1 at 1.50, 1 at 1.53 and 1 at 1.58 Å)", "C3": "3 F at 1.34 Å and 1 C at 1.53 Å", "C5": "4 C at 1.50 to 1.58 Å", "C7, C10 and C14": "3 C at 1.39 to 1.50 Å", "C8": "2 O at 1.19 and 1.38 Å and 1 C at 1.51 Å", "C11 and C17": "3 H at 1.09 Å and 1 C at 1.50 to 1.53 Å", "C12": "2 C at 1.39 Å (121° apart) and 1 Cl at 1.73 Å", "H1, H2, H3, H4, H5, H6, H7, H8, H9, H10, H11, H12, H13 and H14": "1 C at 1.08 to 1.09 Å", "O1": "2 C at 1.38 and 1.46 Å (92° apart)", "O2": "1 C at 1.19 Å", "Cl": "1 C at 1.73 Å", "F1, F2 and F3": "1 C at 1.34 Å"}, "lowest_mixture_of_other_formulas": [{"formula": "C", "share_of_atoms": 0.434}, {"formula": "CH4", "space_group": "I-43m", "share_of_atoms": 0.197, "formation_energy_eV_per_atom": -0.258, "structure_is_from": "the Materials Project"}, {"formula": "(H3O)(HF)3F", "space_group": "P-1", "share_of_atoms": 0.145, "formation_energy_eV_per_atom": -1.541, "structure_is_from": "the Materials Project"}, {"formula": "(H3O)Cl", "space_group": "R3m", "share_of_atoms": 0.132, "formation_energy_eV_per_atom": -0.969, "structure_is_from": "the Materials Project"}, {"formula": "(H3O)(HF)F", "space_group": "P2_1/c", "share_of_atoms": 0.092, "formation_energy_eV_per_atom": -1.46, "structure_is_from": "the Materials Project"}], "energy_above_that_mixture_meV_per_atom": 232}, "structure": {"cell": {"a": 6.119, "b": 7.292, "c": 17.195, "beta": 94.47}, "sites": [["C", "2a", 0.0061, 0, 0.4324], ["C", "2a", -0.0057, 0.4675, 0.7133], ["C", "2a", 0.0529, 0.7857, 0.2469], ["C", "2a", 0.0732, 0.6329, 0.9158], ["C", "2a", 0.0865, 0.6278, 0.7688], ["C", "2a", 0.0961, 0.4834, 0.4986], ["C", "2a", 0.0979, 0.4397, 0.638], ["C", "2a", 0.1477, 0.1955, 0.2424], ["C", "2a", 0.1734, 0.6042, 0.9903], ["C", "2a", 0.182, 0.5872, 0.8503], ["C", "2a", 0.2319, 0.7603, 0.7269], ["C", "2a", 0.3037, 0.4056, 0.5007], ["C", "2a", 0.3065, 0.3618, 0.6387], ["C", "2a", 0.3842, 0.531, 0.0013], ["C", "2a", 0.3912, 0.5107, 0.8609], ["C", "2a", 0.4099, 0.3443, 0.5702], ["C", "2a", 0.4976, 0.5052, 0.0809], ["C", "2a", 0.4901, 0.4829, 0.9351], ["H", "2a", 0.0154, 0.5311, 0.4439], ["H", "2a", 0.0885, 0.1946, 0.0908], ["H", "2a", 0.0873, 0.6428, 0.0407], ["H", "2a", 0.1671, 0.062, 0.4332], ["H", "2a", 0.154, 0.8024, 0.6703], ["H", "2a", 0.2635, 0.8808, 0.7633], ["H", "2a", 0.4091, 0.5714, 0.1258], ["H", "2a", 0.3883, 0.6961, 0.7177], ["H", "2a", 0.3463, 0.9249, 0.0577], ["H", "2a", 0.3919, 0.3156, 0.6927], ["H", "2a", 0.3362, 0.061, 0.9166], ["H", "2a", 0.4283, 0.7844, 0.4292], ["H", "2a", 0.4882, 0.8597, 0.9044], ["H", "2a", 0.4791, 0.4748, 0.8107], ["O", "2a", 0.2168, 0.0626, 0.2963], ["O", "2a", 0.2541, 0.319, 0.2208], ["Cl", "2a", 0.4341, 0.3811, 0.4153], ["F", "2a", 0.1302, 0.1929, 0.7753], ["F", "2a", 0.1635, 0.8112, 0.1833], ["F", "2a", 0.1777, 0.6786, 0.2961]], "relaxed_in": "r²SCAN+rVV10", "before_relaxation": {"source": "a measured one from the Crystallography Open Database", "space_group": "P2_1", "cell": {"a": 6.27, "b": 7.479, "c": 17.432, "beta": 95.01}, "sites": [["C", "2a", 0.0014, 0, 0.4308], ["C", "2a", 0.0052, 0.4718, 0.7136], ["C", "2a", 0.0375, 0.7952, 0.2467], ["C", "2a", 0.0748, 0.6372, 0.9126], ["C", "2a", 0.0924, 0.6314, 0.7675], ["C", "2a", 0.0946, 0.4821, 0.501], ["C", "2a", 0.1047, 0.4441, 0.6388], ["C", "2a", 0.1384, 0.1942, 0.2445], ["C", "2a", 0.1691, 0.6086, 0.9869], ["C", "2a", 0.185, 0.5945, 0.8493], ["C", "2a", 0.2331, 0.7616, 0.7266], ["C", "2a", 0.2964, 0.4082, 0.5026], ["C", "2a", 0.3081, 0.3704, 0.6386], ["C", "2a", 0.3738, 0.5388, 0.0002], ["C", "2a", 0.3905, 0.5231, 0.862], ["C", "2a", 0.4045, 0.352, 0.5704], ["C", "2a", 0.479, 0.5121, 0.0807], ["C", "2a", 0.4822, 0.4957, 0.9363], ["H", "2a", 0.0223, 0.5204, 0.4537], ["H", "2a", 0.0653, 0.1861, 0.0948], ["H", "2a", 0.0912, 0.6378, 0.0296], ["H", "2a", 0.1404, 0.0507, 0.4314], ["H", "2a", 0.1643, 0.7891, 0.6753], ["H", "2a", 0.2517, 0.8721, 0.7566], ["H", "2a", 0.3728, 0.5287, 0.1181], ["H", "2a", 0.3733, 0.7069, 0.7216], ["H", "2a", 0.3778, 0.9464, 0.0562], ["H", "2a", 0.3819, 0.3321, 0.6856], ["H", "2a", 0.4053, 0.0994, 0.9094], ["H", "2a", 0.4565, 0.8014, 0.4295], ["H", "2a", 0.462, 0.8908, 0.9145], ["H", "2a", 0.4682, 0.493, 0.8194], ["O", "2a", 0.2036, 0.0612, 0.2968], ["O", "2a", 0.2448, 0.3131, 0.2246], ["Cl", "2a", 0.4185, 0.3855, 0.417], ["F", "2a", 0.1416, 0.2074, 0.776], ["F", "2a", 0.1459, 0.8187, 0.1845], ["F", "2a", 0.1571, 0.6887, 0.2946]]}}, "measured": ["Measured at 173 K: a = 6.270 Å, b = 7.479 Å, c = 17.432 Å and β = 95.01° (Wang et al., Organic letters, 2009; COD 1504045). The relaxed volume is 6.1% smaller. In the measured cell, the relaxed fractional coordinates put every atom but H within 0.14 Å of its measured place, and every H within 0.53 Å. A measured place of H is often rough, above all where it was found with X-rays, which hardly see H and put it too near the atom that it is bonded to."], "notes_on_the_results": {"notes": ["Its volume ends 6% smaller than in the measured structure from which it began. The calculation leaves out thermal and zero-point expansion.", "The strongest bonds, judged by their lengths, form separate C₁₈H₁₄O₂ClF₃ groups, and the shortest contact between those is H–F at 2.43 Å. Between atoms other than H it is O–F at 2.98 Å.", "No moments survive from a start with parallel spins.", "The band gap is direct, at the zone-boundary point k = (0.5, 0, 0). The conduction bands are as low at the zone-boundary point k = (0.5, 0, −0.5), to within 0.01 eV. Here k is in the reciprocal axes of the conventional cell."]}, "run_times": {"relaxation_and_ground_state": ["The learned potential PET-MAD, first guess at the structure, which DFT may not use (76 atoms): 34 s on 4 vCPUs (Intel Xeon).", "r²SCAN+rVV10 single point (76 atoms, 12 k-points, spin-polarised): 54 s on 16 vCPUs (Intel Xeon).", "r²SCAN+rVV10 relaxation, 2 runs (76 atoms): 73 s (60 k-points, 2 steps) and 95 s (12 k-points, 15 steps) on 16 vCPUs (Intel Xeon).", "r²SCAN+rVV10 single point with band energies, 3 runs (76 atoms, 12 k-points): from 34 s (bands at 11 k-points) to 1.8 min (bands at 57 k-points) on 16 vCPUs (Intel Xeon), summing to 3.2 min.", "Together these used 1.9 vCPU-hours."]}}